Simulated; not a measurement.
{"formula": "Cu2InGaSe4", "space_group": "I-4", "property": "phonon spectrum", "method": {"name": "harmonic phonons by finite displacements in r²SCAN", "program": "The DFT code for the forces and phonopy 4.13 for the interpolation, with our own scripts for the force constants and sums", "known_error": "In our tests of r²SCAN on insulators without moments, the highest optical frequency at Γ, without any longitudinal shift, was typically 1.3% from the measured one (91 crystals) and the entropy at 298 K 1.2% (62), with nine in ten within about 6 and 4%, but one soft polar mode was 30% too low."}, "notes": ["The force constants are from frozen waves at 4 distinct wavevectors, on a superlattice that is at least 11 Å across.", "The LO–TO splitting is from Born charges and ε∞ found by perturbation theory with r²SCAN.", "The optical frequencies at Γ are without the shift of the longitudinal modes.", "The sums over the modes are given whether or not the crystal survives to each temperature, and leave out anharmonicity and thermal expansion.", "An instability between the calculated wavevectors could be missed, as could a weak one to a uniform strain.", "The Debye temperature is that of a Debye spectrum with the same mean frequency, and can lie far from the usual one, which rests on the sound waves.", "The dispersion's lines are in the reciprocal axes of the conventional cell, and run from Γ up to the wave that doubles the primitive cell. A point with * is interpolated, which is least sure for the lowest branches, and can make a real mode imaginary. At ζ = 0 the longitudinal modes have their shift for that direction.", "Wavevectors q are in the reciprocal axes of the conventional cell.", "The remaining notes are on the crystal's structure and ground state.", "r²SCAN puts Cu's and Ag's filled d levels too high, so such a compound's gap is typically 0.6 to 1.1 eV too narrow, and can close."], "values": {"has_imaginary_modes": false, "highest_frequency_cm-1": 245, "optical_frequencies_at_gamma_cm-1": [61, 61, 73, 83, 83, 86, 143, 143, 161, 174, 177, 181, 183, 183, 194, 208, 208, 221, 232, 232, 232], "highest_longitudinal_frequency_at_gamma_cm-1": 244, "frequencies_at_zone_boundary_cm-1": {"q = (1/2, 1/2, 0)": [47, 49, 49, 52, 55, 58, 78, 80, 127, 130, 142, 145, 174, 179, 181, 184, 192, 199, 208, 211, 218, 234, 235, 238], "q = (0, 0, 1)": [51, 51, 57, 57, 64, 65, 65, 73, 105, 112, 149, 149, 177, 183, 183, 187, 195, 195, 209, 209, 222, 236, 236, 244], "q = (1/2, 0, 1/2)": [52, 53, 61, 63, 66, 73, 85, 86, 111, 115, 139, 144, 175, 178, 181, 185, 187, 190, 207, 219, 221, 225, 241, 245]}, "dispersion_cm-1": {"(ζ, 0, 0)": {"ζ = 0": [0, 0, 0, 61, 61, 73, 83, 83, 86, 143, 143, 161, 174, 177, 181, 183, 186, 194, 208, 214, 221, 232, 232, 244], "ζ = 1/4*": [32, 37, 54, 62, 64, 69, 80, 82, 87, 138, 141, 156, 175, 177, 180, 183, 188, 190, 208, 218, 221, 227, 237, 244], "ζ = 1/2*": [53, 54, 57, 59, 70, 77, 82, 84, 105, 125, 133, 148, 175, 177, 180, 186, 187, 191, 207, 219, 221, 225, 241, 244], "ζ = 3/4*": [54, 56, 58, 61, 64, 70, 73, 78, 110, 118, 138, 147, 177, 179, 185, 185, 190, 193, 209, 216, 220, 232, 241, 242], "ζ = 1": [51, 51, 57, 57, 64, 65, 65, 73, 105, 112, 149, 149, 177, 183, 183, 187, 195, 195, 209, 209, 222, 236, 236, 244]}, "(ζ, ζ, 0)": {"ζ = 0": [0, 0, 0, 61, 61, 73, 83, 83, 86, 143, 143, 161, 174, 177, 181, 183, 186, 194, 208, 214, 221, 232, 232, 244], "ζ = 1/8*": [20, 26, 42, 61, 64, 70, 81, 82, 87, 140, 143, 159, 174, 177, 179, 184, 187, 192, 209, 215, 222, 230, 233, 245], "ζ = 1/4*": [36, 49, 59, 60, 66, 73, 77, 82, 86, 135, 143, 154, 173, 178, 179, 186, 188, 191, 210, 214, 222, 228, 235, 244], "ζ = 3/8*": [47, 51, 52, 59, 61, 63, 73, 82, 109, 136, 143, 147, 173, 179, 180, 185, 191, 194, 210, 213, 219, 231, 237, 240], "ζ = 1/2": [47, 49, 49, 52, 55, 58, 78, 80, 127, 130, 142, 145, 174, 179, 181, 184, 192, 199, 208, 211, 218, 234, 235, 238]}, "(0, 0, ζ)": {"ζ = 0": [0, 0, 0, 61, 61, 74, 83, 83, 87, 143, 143, 161, 174, 177, 183, 183, 190, 194, 208, 208, 225, 232, 232, 244], "ζ = 1/4*": [16, 16, 30, 61, 61, 73, 81, 81, 85, 144, 144, 157, 174, 179, 183, 183, 188, 196, 208, 208, 225, 232, 232, 244], "ζ = 1/2*": [31, 31, 57, 60, 60, 70, 75, 75, 81, 145, 146, 146, 175, 183, 183, 184, 188, 198, 209, 209, 224, 234, 234, 244], "ζ = 3/4*": [44, 44, 58, 58, 66, 69, 69, 74, 86, 128, 148, 148, 177, 183, 183, 187, 189, 198, 209, 209, 223, 236, 236, 244], "ζ = 1": [51, 51, 57, 57, 64, 65, 65, 73, 105, 112, 149, 149, 177, 183, 183, 187, 195, 195, 209, 209, 222, 236, 236, 244]}}, "density_of_states": {"bin_width_cm-1": 20, "percent_of_modes": [0, 1, 12, 16, 5, 2, 7, 6, 9, 15, 10, 10, 5]}, "mean_frequency_cm-1": 145, "mean_frequency_by_element_cm-1": {"Cu": 116, "In": 123, "Ga": 170, "Se": 159}, "debye_temperature_of_the_mean_frequency_K": 278, "widest_gap_cm-1": 12, "branch_groups": [{"branches": 12, "range_cm-1": [0, 161], "kinetic_energy_percent": {"Cu": 38, "Se": 35, "In": 16, "Ga": 11}}, {"branches": 12, "range_cm-1": [173, 245], "kinetic_energy_percent": {"Se": 65, "Ga": 14, "Cu": 12}}], "zero_point_energy_meV_per_atom": 27.0, "vibrational_free_energy_meV_per_atom": {"50 K": 26, "100 K": 21, "200 K": -2, "298 K": -36, "600 K": -184, "1000 K": -440}, "vibrational_entropy_J_per_K_mol_atoms": {"50 K": 5.5, "100 K": 14.6, "200 K": 28.6, "298 K": 37.9, "600 K": 54.9, "1000 K": 67.5}, "isochoric_heat_capacity_J_per_K_mol_atoms": {"50 K": 9.1, "100 K": 17.2, "200 K": 22.5, "298 K": 23.8, "600 K": 24.6, "1000 K": 24.8}, "isochoric_specific_heat_at_298_K_J_per_g_K": 0.303, "mean_on_site_force_constant_N_per_m": {"Cu": 60, "In": 136, "Ga": 143, "Se": 136}, "rms_displacement_along_one_axis_at_298_K_Å": {"Cu": 0.132, "In": 0.108, "Ga": 0.102, "Se": 0.1}, "rms_displacement_along_one_axis_at_0_K_Å": {"Cu": 0.054, "In": 0.041, "Ga": 0.044, "Se": 0.042}, "rms_displacement_by_axis_at_298_K_Å": {"Cu": {"c": 0.13, "perpendicular to c": 0.134}, "In": {"c": 0.106, "perpendicular to c": 0.109}, "Ga": {"c": 0.1, "perpendicular to c": 0.103}, "Se": {"c": 0.101, "perpendicular to c": 0.1}}}, "structure": {"cell": {"a": 5.702, "c": 11.402}, "sites": [["Cu", "2a", 0, 0, 0], ["Cu", "2c", 0, 0.5, 0.25], ["In", "2b", 0, 0, 0.5], ["Ga", "2d", 0, 0.5, 0.75], ["Se", "8g", 0.2337, 0.2356, 0.1309]], "relaxed_in": "r²SCAN", "starting_structure": "a calculated one from the Materials Project"}, "ground_state": {"method": "r²SCAN", "program": "dft", "energy_above_hull_meV_per_atom": 4, "magnetic_order": "none"}, "notes_on_the_results": {"notes": ["The zone's boundary is listed only where a wave doubles the cell. The softest mode there has 41% of its kinetic energy on Se, 32% on Cu and 23% on In. Cu moves furthest."]}, "run_times": {"this_property": ["r²SCAN single point (8 atoms, 288 k-points): 33 s on 4 vCPUs (AMD EPYC).", "r²SCAN single point, 58 runs: from 14 s (8 atoms, 288 k-points) to 53 s (16 atoms, 144 k-points) on 16 vCPUs (AMD EPYC), summing to 33 min.", "r²SCAN DFPT permittivity and Born charges with their ground state (8 atoms, 200 k-points, 8×8×8 k-mesh for the density and further k-points of its own for the field's response): 7.4 min on 4 vCPUs (Intel Xeon 6975P-C).", "phonopy, phonon spectrum and thermal properties from given force constants (8 atoms): 3 s on 4 vCPUs (AMD EPYC).", "phonopy, phonon density of states from given force constants (8 atoms): 2 s on 4 vCPUs (AMD EPYC).", "phonopy, phonon dispersion from given force constants (8 atoms): 1 s on 4 vCPUs (AMD EPYC).", "Together these used 9.5 vCPU-hours."]}}